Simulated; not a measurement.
{"formula": "Cu2GeS3", "space_group": "Imm2", "property": "point defect", "of": {"defect": "interstitial Ge"}, "method": {"name": "HSE06 supercell at one k-point, with the atoms held where r²SCAN left them after a search in PBEsol, and corrected for its size", "program": "VASP 6.6.1, with our DFT code for the band gap and the permittivities, our DFT code for the step to the valence-band top, and pydefect 0.10.1 for the correction", "known_error": "This sort of defect wasn't checked systematically, but donors' levels deeper than 0.1 eV were 0.3 eV from measured ones on average, and anion vacancies' 0.5 eV; those tests had no host whose gap r²SCAN closes. Any check of this hybrid's levels against measurement, here or in the notes, used r²SCAN's step from the supercell's highest filled level to the valence-band top. None was repeated with the hybrid's own step, which is used here. That step is calculated in our DFT code, and is taken to be the same in VASP."}, "notes": ["Charges from +4 to 0 were calculated, in a supercell of 54 atoms whose images lie 11.1 Å apart. There, at one mean-value k-point, away from Γ, VASP relaxed 18 defect structures with PBEsol, and then, with r²SCAN, the best at each charge that the defect held. A relaxation stops, often at its first step in the second functional, once it is predicted to gain under 4 meV more in the first or 8 meV in the second, and that gain is counted. One that runs out of steps may have up to 50 meV left. The size correction (after Kumagai and Oba) uses a static permittivity of 9.1 to 12.6 by axis, from our DFT code's perturbation theory with r²SCAN. That functional gives this crystal next to no gap, so the permittivity is a rough one, from a coarse k-mesh that avoids the points of high symmetry, and with the response to a field in HSE06.", "Only its likeliest places were calculated, so a lower one may have been missed. Only the nearest neighbours are listed, so longer bonds may be left out.", "The remaining notes are on the crystal's structure and ground state.", "r²SCAN puts Cu's and Ag's filled d levels too high, so such a compound's gap is typically 0.6 to 1.1 eV too narrow, and can close."], "caution": "Some of these results are doubtful; see the notes after them.", "values": {"host_band_gap_eV": 0.65, "stable_charges": [2, 0], "further_charges_may_be_stable": true, "transition_levels": [{"charges": "+2/0", "above_valence_band_eV": 0.09, "below_conduction_band_eV": 0.56}]}, "structure": {"cell": {"a": 3.748, "b": 11.105, "c": 5.277}, "sites": [["Cu", "4d", 0, 0.3334, 0], ["Ge", "2a", 0, 0, 0.0304], ["S", "2b", 0, 0.5, 0.2591], ["S", "4d", 0, 0.1678, 0.2562]], "relaxed_in": "r²SCAN", "starting_structure": "a calculated one from the Materials Project"}, "ground_state": {"method": "r²SCAN", "program": "our DFT code", "energy_above_hull_meV_per_atom": 11, "magnetic_order": "none"}, "notes_on_the_results": {"notes": ["VASP then ran HSE06 on three of the defect's structures and on the perfect cell, with the atoms held. Those are the states that were stable in r²SCAN or might become so, and the hybrid hasn't tested any other charge. The valence-band top is the perfect cell's highest level, moved by HSE06's own step from its k-point to the true top, and the gap of 0.6 eV is HSE06's by our DFT code. The step from the perfect cell's highest filled level to the valence-band top is 0.29 eV, by two HSE06 runs in our DFT code on r²SCAN's structures: the perfect supercell at its one k-point, and the crystal's own cell on a k-mesh. Having only one k-point shifts that level, usually downwards through the exact exchange, and counting the step from it cancels that error.", "As the Fermi level rises through the gap, the defect's charge goes from +2 to 0. (+2/0) lies 0.09 eV above the valence-band top and 0.56 eV below the conduction-band bottom. It takes more than one electron at once, but there the charge +1 lies 0.04 eV higher, so near that a negative U isn't shown. No negative state was found to be stable in the gap.", "Counting from the valence-band top, the study from r²SCAN's energies, in the same gap, has (+2/0) at 0.21 eV.", "At a charge of +2, it has 3 Cu at 2.39 Å, 3 S at 2.56 to 2.60 Å and 1 Ge at 2.65 Å. At a charge of 0, it has 3 S at 2.24 to 2.72 Å, 2 Cu at 2.55 to 2.73 Å and 1 Ge at 2.68 Å, and one Ge atom has moved 1.7 Å away from it.", "No run was made at a negative charge, since the search stops where PBEsol shows no level of the defect's own for more electrons, so such a state isn't ruled out. That near the valence-band top, and at so high a charge, (+2/0) may not lie in the gap at all, given the error of the correction for the cell's size. Not every starting structure settled in the search for a distortion that traps an electron at a charge of +2, so a lower state at a charge of +1 may have been missed.", "Another form of this crystal is 2 meV per atom lower, so this one may be unstable to a distortion that this supercell can't hold."]}, "run_times": {"this_property": ["Our DFT code, r²SCAN single point (6 atoms, 72 k-points): 6 s on 4 vCPUs (AMD EPYC).", "Our DFT code, HSE06 single point with band energies, 2 runs (6 atoms, 135 k-points): 45 s (bands at 2 k-points) and 61 s (bands at 4 k-points) on 16 vCPUs (AMD EPYC).", "Our DFT code, HSE06 single point (6 atoms, 135 k-points): 24 s on 16 vCPUs (AMD EPYC).", "Our DFT code, r²SCAN single point with band energies (6 atoms, 243 k-points, bands at 4 k-points): 8 s on 4 vCPUs (AMD EPYC).", "Our DFT code, r²SCAN DFPT permittivity and Born charges with their ground state, stopped by an error (6 atoms, 72 k-points): 67 s on 16 vCPUs (AMD EPYC).", "Our DFT code, HSE06 DFPT permittivity and Born charges with their ground state (6 atoms, 72 k-points): 11 min on 16 vCPUs (AMD EPYC).", "Our DFT code, r²SCAN DFPT Γ-point phonons with their ground state (6 atoms, 72 k-points): 5.8 min on 4 vCPUs (AMD EPYC).", "pydefect, finite-size charge corrections, 17 runs: 2 to 3 s each on 4 vCPUs, summing to 35 s.", "Our DFT code, HSE06 single point of the perfect supercell for the step to the valence-band top (54 atoms, 1 k-point): 43 s on 16 vCPUs (Intel Xeon).", "Our DFT code, HSE06 single point with band edges for the step to the valence-band top (6 atoms, 210 k-points): 48 s on 16 vCPUs (Intel Xeon).", "Its runs, timed or not, include those on the perfect crystal, and the semilocal search for the defect's structures."]}}